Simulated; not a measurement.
{"formula": "Fe2Ni2Ir5", "space_group": "C2/m", "property": "relaxed structure and formation energy", "method": {"name": "r²SCAN", "program": "dft", "known_error": "On magnetic metals in our tests, it missed measured formation enthalpies by 0.08 eV per atom and volumes by 2% on average. Its competing phases and elements may have used any of our builds. Put on one zero, their energies agreed within 0.13 meV per atom in nine of ten, but about one magnetic run in fifty ended in another state."}, "notes": ["A learned potential took the relaxation's first steps, and DFT finished it. No distortion of lower symmetry was looked for, except any that an order of spins or orbitals brings, so the crystal may be unstable against one.", "The values with spin–orbit coupling rest on a further run, with no atom moved and the spins started along c. All the others leave it out.", "The hull is built from a list of measured and predicted phases of these elements, in the same method. Most of those were relaxed by a learned potential and then loosely by DFT, which in a few left the potential's cell as it was.", "In our tests the cohesive energies of 22 transition metals missed by 0.4 eV per atom on average, and a compound carries its elements' errors in proportion.", "The states at the Fermi level are averaged over about 0.1 eV.", "A label such as Ir1 counts that element's sites, in the structure's order.", "The formation energy is relative to ferromagnetic bcc Fe, ferromagnetic fcc Ni and fcc Ir.", "Our list of phases has no other structure of this formula, so none was compared.", "r²SCAN puts the magnetic metals Cr, Fe and Co too low in energy beside many of their compounds, so one that has been made can seem unstable, most of all where that element is among its competing phases. In our tests, the formation energies of CoSb, Co₂P, Zr₂Co, HfCo₂, FeGe, FeSi and Cr₃Si lay about 0.1 to 0.2 eV per atom above measured ones, but those of Pt's alloys with Cr or Fe (CrPt₃, FePt, FePt₃ and Fe₃Pt) lay about as far below.", "r²SCAN can give a metal moments that are too large, or that the real one lacks, and can choose the wrong order."], "values": {"formation_energy_eV_per_atom": -0.027, "energy_above_hull_meV_per_atom": 82, "cohesive_energy_eV_per_atom": 6.06, "band_gap_eV": 0.0, "states_at_fermi_level_per_eV_per_atom": 0.87, "unenhanced_sommerfeld_coefficient_mJ_per_K2_per_mol_of_atoms": 2.05, "density_g_per_cm3": 16.7, "volume_Å3_per_atom": 13.15, "magnetic_order": "antiferromagnetic", "kind_of_order_is_decided_in_this_method": true, "net_moment_μB_per_formula_unit": 0.0, "formation_energy_with_spin_orbit_eV_per_atom": -0.036, "band_gap_with_spin_orbit_eV": 0.0, "states_at_fermi_level_with_spin_orbit_per_eV_per_atom": 0.86, "dimensions_of_bonding": 3, "is_polar": false, "nearest_neighbours_Å": {"Ni–Ir": 2.59, "Fe–Ir": 2.62, "Ir–Ir": 2.63}, "neighbours": {"Fe": "7 Ir at 2.62 to 2.67 Å, 1 Fe at 2.63 Å and 4 Ni at 2.65 Å [cuboctahedron]", "Ni": "7 Ir at 2.59 to 2.67 Å, 1 Ni at 2.62 Å and 4 Fe at 2.65 Å [cuboctahedron]", "Ir1": "6 Ir (4 at 2.64 and 2 at 2.66 Å), 2 Fe at 2.66 Å and 4 Ni at 2.66 Å [cuboctahedron]", "Ir2": "3 Fe (1 at 2.62 and 2 at 2.63 Å), 3 Ni (1 at 2.62 and 2 at 2.67 Å) and 6 Ir at 2.63 to 2.69 Å [cuboctahedron]", "Ir3": "2 Ni at 2.59 and 2.65 Å, 7 Ir at 2.63 to 2.69 Å and 3 Fe (2 at 2.65 and 1 at 2.67 Å) [cuboctahedron]"}, "lowest_mixture_of_other_formulas": [{"formula": "FeIr7", "space_group": "Fm-3m", "share_of_atoms": 0.543, "formation_energy_eV_per_atom": -0.071, "structure_is_from": "Alexandria"}, {"formula": "FeNi3", "space_group": "Pm-3m", "share_of_atoms": 0.296, "formation_energy_eV_per_atom": -0.13, "structure_is_from": "the Materials Project"}, {"formula": "FeIr", "space_group": "Pm-3m", "share_of_atoms": 0.161, "formation_energy_eV_per_atom": -0.2, "structure_is_by_analogy": true}], "energy_above_that_mixture_meV_per_atom": 82}, "structure": {"cell": {"a": 11.133, "b": 3.787, "c": 5.916, "beta": 108.34}, "sites": [["Fe", "4i", 0.1118, 0, 0.6644], ["Ni", "4i", 0.4457, 0, 0.6668], ["Ir", "2a", 0, 0, 0], ["Ir", "4i", 0.2242, 0, 0.3358], ["Ir", "4i", 0.3363, 0, 0.0055]], "relaxed_in": "r²SCAN", "before_relaxation": {"source": "a calculated one from the Alexandria database", "space_group": "C2/m", "cell": {"a": 11.191, "b": 3.806, "c": 5.941, "beta": 108.41}, "sites": [["Fe", "4i", 0.11, 0, 0.6634], ["Ni", "4i", 0.4475, 0, 0.6669], ["Ir", "2a", 0, 0, 0], ["Ir", "4i", 0.2257, 0, 0.3382], ["Ir", "4i", 0.3348, 0, 0.0043]]}}, "run_times": {"relaxation_and_ground_state": ["The learned potential PET-OMat, first guess at the structure, which DFT may not use (9 atoms): 8 s on 4 vCPUs (AMD EPYC).", "r²SCAN single point, 2 runs (9 atoms): 14 s (80 k-points, spin-polarised) and 30 s (432 k-points, light settings) on 4 vCPUs (Intel Xeon).", "r²SCAN single point, 17 runs (spin-polarised): from 7 s (9 atoms, 480 k-points, light settings) to 56 s (18 atoms, 240 k-points, light settings) on 16 vCPUs, summing to 8.4 min.", "r²SCAN relaxation, 3 runs (spin-polarised, 5 steps): from 13 s (9 atoms, 360 k-points) to 1.9 min (18 atoms, 210 k-points) on 16 vCPUs, summing to 2.6 min.", "r²SCAN single point with band energies (18 atoms, 378 k-points, bands at 270 k-points, spin-polarised): 2.6 min on 16 vCPUs (Intel Xeon).", "r²SCAN single point with density of states (18 atoms, 80 k-points, 640-point k-mesh for the density of states, spin-polarised): 23 s on 16 vCPUs (AMD EPYC).", "r²SCAN+SOC single point with density of states (18 atoms, 80 k-points, 640-point k-mesh for the density of states): 4.4 min on 16 vCPUs (Intel Xeon).", "Together these used 4.9 vCPU-hours."]}}